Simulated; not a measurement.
{"formula": "Rb3Y2PuTe6", "space_group": "C2/m", "property": "electric field gradients and quadrupole couplings", "method": {"name": "r²SCAN+rVV10", "program": "dft", "known_error": "In our tests on 74 crystals, none a known magnet or with a U, 83 quadrupole couplings lay typically 10% from the measured ones, but small ones can be far off, and in four salts with nearly degenerate d orbitals Fe's Mössbauer splittings were mostly 1.6 to 3 times too large."}, "notes": ["The gradients are for atoms at rest. Vzz is the tensor's principal value of largest size. A coupling is the size of eQVzz/h, for the isotope's tabulated quadrupole moment Q (Stone, IAEA, INDC(NDS)-0833, 2021). A site's number counts its element's sites in the structure's order.", "Spin–orbit coupling is left out, which can move the gradients at and beside Pu and Te. In our tests it moved some heavy elements' by next to nothing, and Bi's in Bi₂Se₃ by over half.", "The remaining notes are on the crystal's structure and ground state.", "A partly filled 5f shell has several states in r²SCAN, and a calculation can end in one that is up to 0.1 eV per atom above the lowest, with another gap and another ranking of the magnetic orders.", "With moments on an open 5f shell, the gap in r²SCAN+rVV10 was typically one to two thirds of HSE06's in our tests, both without spin–orbit coupling, which may narrow them.", "r²SCAN+rVV10 can choose the wrong magnetic order, or give one to a crystal that really has none."], "caution": "Some of these results are doubtful; see the notes after them.", "values": {"sites": {"Rb1": {"Vzz_1e21_V_per_m2": -3.31, "asymmetry": 0.01, "Vzz_axis": "at 42° to its shortest bond (to Te)", "isotope": "87Rb", "quadrupole_coupling_size_MHz": 10.7, "highest_NQR_line_MHz": 5.34}, "Rb2": {"Vzz_1e21_V_per_m2": -3.3, "asymmetry": 0.05, "Vzz_axis": "at 45° to its shortest bond (to Te)", "isotope": "87Rb", "quadrupole_coupling_size_MHz": 10.7, "highest_NQR_line_MHz": 5.33}, "Y": {"Vzz_1e21_V_per_m2": 0.37, "asymmetry": 0.17}, "Pu": {"Vzz_1e21_V_per_m2": null}, "Te1": {"Vzz_1e21_V_per_m2": 1.35, "asymmetry": 0.87}, "Te2": {"Vzz_1e21_V_per_m2": -3.58, "asymmetry": 0.4}}}, "structure": {"cell": {"a": 7.838, "b": 13.609, "c": 8.811, "beta": 107.3}, "sites": [["Rb", "2a", 0, 0, 0], ["Rb", "4g", 0, 0.335, 0], ["Y", "4h", 0, 0.1669, 0.5], ["Pu", "2d", 0, 0.5, 0.5], ["Te", "4i", 0.2292, 0, 0.7021], ["Te", "8j", 0.2369, 0.3307, 0.7029]], "relaxed_in": "r²SCAN+rVV10", "starting_structure": "a calculated one from the Alexandria database"}, "ground_state": {"method": "r²SCAN+rVV10", "program": "dft", "energy_above_hull_meV_per_atom": 0, "magnetic_order": "antiferromagnetic"}, "notes_on_the_results": {"notes": ["In 10²¹ V/m², Vzz comes out as +6.88 (asymmetry 0.50) at Pu. That isn't given as a value, since the f shell may be partly filled, and this calculation can't be relied on for which of its orbitals are filled.", "The gradients are those of the magnetic state, whose order, uneven filling of the orbitals or slight distortion can give a site a gradient or an asymmetry that the structure's symmetry forbids. Where it makes a site's atoms differ, the largest is given. Vzz runs from −3.58 to +1.35 at Te2. An NQR line leaves out the hyperfine field of that order, which would split it.", "Where the asymmetry is near 1, Vzz's sign and axis say little.", "The remaining notes are on the crystal's structure and ground state.", "The ground state's moments on plutonium are the spins alone, without the orbital moments that spin–orbit coupling brings. The real moments on plutonium, and their order, may be quite different, or they may vanish.", "In its magnetic order, a distortion strains the crystal by up to 0.2%, which is averaged out in the structure that is given."]}, "run_times": {"this_property": ["r²SCAN+rVV10 single point with electric field gradients (24 atoms, 72 k-points, spin-polarised): 3.2 min on 16 vCPUs (Intel Xeon)."]}}